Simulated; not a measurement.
{"formula": "CaNiUS3", "space_group": "Cmcm", "property": "effective masses", "method": {"name": "r²SCAN without spin–orbit coupling or phonons, as the bare bands' conductivity masses, averaged over each edge's carriers at 300 K", "program": "The DFT code and BoltzTraP2 26.3.1"}, "notes": ["A carrier's mass is the harmonic mean over directions.", "The distance to the next band is the least at one k-point, among the states within 0.1 eV of the edge.", "A density-of-states mass is that of one band with both spins which would hold as many carriers.", "The moments are held in their order, which a real crystal may have lost at 300 K. Another order, even of nearly the same energy, can halve or double a heavy mass.", "In reality an actinide's 5f bands are much changed by spin–orbit coupling and by correlation, which are left out, so the figures for any edge that is made of them are only a rough guide.", "Coordinates of k are in the reciprocal axes of the conventional cell.", "The remaining notes are on the crystal's structure and ground state.", "A partly filled 5f shell has several states in r²SCAN, and a calculation can end in one that is up to 0.1 eV per atom above the lowest, with another gap and another ranking of the magnetic orders.", "The ground state's moments on uranium are the spins alone, without the orbital moments that spin–orbit coupling brings. The real moments on uranium, and their order, may be quite different, or they may vanish.", "r²SCAN puts the filled 5f levels of uranium too high and the empty ones too low, so the real gap may be much wider than r²SCAN's.", "r²SCAN can choose the wrong magnetic order, or give one to a crystal that really has none."], "caution": "Some of these results are doubtful; see the notes after them.", "structure": {"cell": {"a": 3.822, "b": 12.449, "c": 10.219}, "sites": [["Ca", "4c", 0, 0.2516, 0.25], ["Ni", "4c", 0, 0.5232, 0.25], ["U", "4a", 0, 0, 0], ["S", "4c", 0, 0.9213, 0.25], ["S", "8f", 0, 0.3577, 0.5821]], "relaxed_in": "r²SCAN", "starting_structure": "a calculated one from the Alexandria database"}, "values": {"electron_mass_mₑ": 4.9, "electron_masses_by_direction_mₑ": {"along c": 2.8, "along a": 4.7, "along b": 24}, "electron_density_of_states_mass_mₑ": 7.8, "effective_density_of_conduction_states_at_300_K_per_cm3": 5.4e+20, "conduction_bottom_at": "near k = (0.24, 0.47, 0)", "distance_to_the_next_conduction_band_of_its_spin_eV": 0.0, "distance_to_the_conduction_bottom_of_the_other_spin_eV": 0.38, "hole_mass_mₑ": 2.1, "hole_masses_by_direction_mₑ": {"along a": 1.7, "along c": 2.3, "along b": 2.4}, "hole_density_of_states_mass_mₑ": 1.8, "effective_density_of_valence_states_at_300_K_per_cm3": 6.3e+19, "valence_top_at": "zone-boundary point k = (0, 1, 0)", "distance_to_the_next_valence_band_of_its_spin_eV": 0.16, "distance_to_the_valence_top_of_the_other_spin_eV": 0.43}, "ground_state": {"method": "r²SCAN", "program": "dft", "energy_above_hull_meV_per_atom": 33, "magnetic_order": "ferrimagnetic"}, "notes_on_the_results": {"notes": ["HSE06 puts the conduction bottom near k = (0, 0.5, 0), so the electrons' masses may differ from these.", "HSE06 puts the valence top near k = (0, 1, 0.28), so the holes' masses may differ from these.", "The gap of these bands, 0.33 eV, is well under HSE06's, 1.12, so their edges may be other states than the real ones, or have other shapes."], "on_the_method": {"known_error": "We have no test on magnets or on bands as narrow as its electrons', whose masses depend strongly on the functional, and whose real carriers often hop as small polarons."}}, "run_times": {"this_property": ["r²SCAN single point with band energies, 7 runs (12 atoms, 180 k-points, spin-polarised): from 21 s (bands at 250 k-points) to 60 s (bands at 320 k-points) on 16 vCPUs, summing to 4.4 min.", "BoltzTraP2, band interpolation and Boltzmann transport (12 atoms, 16 bands, 587 irreducible k-points): 29 s on 4 vCPUs (Intel Xeon).", "Together these used 72 vCPU-minutes."]}}